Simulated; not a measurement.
{"formula": "MnSi(BO3)2", "space_group": "R-3", "property": "lattice thermal conductivity", "of": {"temperature_K": 600}, "method": {"name": "the phonons' Boltzmann equation with three-phonon, four-phonon and isotope scattering but none by spins, and wave-like tunnelling between branches, on forces from r²SCAN+U", "program": "The DFT code, phono3py 4.13 and FourPhonon 1.3, with our own scripts for the force constants", "known_error": "In our test of r²SCAN near 300 K on 44 crystals that are bonded in three dimensions, it lay typically 13% above single crystals' measured values and 50% above polycrystals', and one in ten was off by a factor of 2. None of those was a metal or a magnet, or held hydrogen."}, "notes": ["The crystal is taken as perfectly ordered, and any mixing of its elements on one kind of site, as in a solid solution, would usually lower the conductivity, and greatly if their masses differ widely.", "The conductivity is a mean over directions, for the perfect lattice as it is at 0 K, whether or not that survives to this temperature.", "The force constants were fitted to the forces in 70 randomly displaced supercells, with Born charges found by perturbation theory with PBEsol+U, on the crystal as relaxed in that, with a U of 3.9 eV on Mn.", "The strongest bonds set the cubic forces' share, which says little of a loosely held atom.", "The carriers' medians are weighted by the heat that each mode carries, and that of the free path needn't be the product of the other two. These medians follow whichever modes still carry the heat, so more scattering can raise them.", "Branches are counted from the lowest at each wavevector.", "The phonons' mesh has 1,089 wavevectors, and a listed mode's share of the heat is that of all its equivalent wavevectors together. The modes nearest Γ also stand for the longer waves that the mesh misses, so their shares, and those of the lowest frequencies, depend on the mesh.", "Tunnelling between branches is in the conductivity, and is left out of the shares of the heat and of the medians.", "The heat capacity and the diffusivity too are the vibrations' alone.", "Wavevectors q are in the reciprocal axes of the conventional cell.", "The remaining notes are on the crystal's structure and ground state.", "In our tests on oxides of divalent Mn or Ni, the gap in r²SCAN with a U was mostly too narrow, by up to 1.8 eV.", "r²SCAN+U can choose the wrong magnetic order, or give one to a crystal that really has none."], "values": {"conductivity_W_per_m_K": 7.3, "conductivity_by_axis_W_per_m_K": {"a": 8.6, "b": 8.6, "c": 4.7}, "isotopically_pure_conductivity_W_per_m_K": 7.4, "conductivity_in_100_nm_grains_W_per_m_K": 6.0, "conductivity_by_axis_within_one_100_nm_grain_W_per_m_K": {"a": 7.2, "b": 7.2, "c": 3.4}, "frequency_below_which_heat_is_carried_in_100_nm_grains_cm-1": {"50%": 147, "90%": 538}, "percent_of_heat_by_the_lowest_three_branches_in_100_nm_grains": 55, "lattice_thermal_diffusivity_mm2_per_s": 1.9, "isochoric_heat_capacity_MJ_per_m3_K": 3.94, "heat_carriers": {"median_free_path_nm": 12, "median_speed_km_per_s": 4.6, "median_lifetime_ps": 2.6, "percent_of_heat_capacity_that_carries_half_the_heat": 1.2}, "frequency_below_which_heat_is_carried_cm-1": {"50%": 123, "90%": 467}, "percent_of_heat_by_frequency_cm-1": {"0 to 100": 42, "100 to 200": 24, "200 to 300": 15, "300 to 400": 6, "400 to 500": 4, "500 to 600": 3, "600 to 700": 2, "over 700": 4}, "percent_of_heat_by_branch": {"1": 20, "2": 21, "3": 22, "4": 4, "5": 6, "6": 6, "7 to 30": 21}, "modes_that_carry_the_most_heat": [{"branch": 3, "at": "q = (1/11, 0, 0)", "equivalent_wavevectors": 6, "frequency_cm-1": 81, "speed_km_per_s": 10, "lifetime_ps": 9.7, "percent_of_heat": 7.0}, {"branch": 3, "at": "q = (0, 0, 1/3)", "equivalent_wavevectors": 2, "frequency_cm-1": 58, "speed_km_per_s": 7.5, "lifetime_ps": 25, "percent_of_heat": 3.6}, {"branch": 2, "at": "q = (1/11, 0, 0)", "equivalent_wavevectors": 6, "frequency_cm-1": 49, "speed_km_per_s": 6.2, "lifetime_ps": 12, "percent_of_heat": 3.3}, {"branch": 2, "at": "q = (1/11, 0, 1/3)", "equivalent_wavevectors": 6, "frequency_cm-1": 54, "speed_km_per_s": 5.2, "lifetime_ps": 15, "percent_of_heat": 2.5}, {"branch": 3, "at": "q = (0, 1/11, 1/3)", "equivalent_wavevectors": 6, "frequency_cm-1": 88, "speed_km_per_s": 8.6, "lifetime_ps": 5.0, "percent_of_heat": 2.3}, {"branch": 1, "at": "q = (0, 1/11, 1/3)", "equivalent_wavevectors": 6, "frequency_cm-1": 56, "speed_km_per_s": 5.1, "lifetime_ps": 13, "percent_of_heat": 2.1}, {"branch": 3, "at": "q = (1/11, 0, 1/3)", "equivalent_wavevectors": 6, "frequency_cm-1": 95, "speed_km_per_s": 9.2, "lifetime_ps": 3.9, "percent_of_heat": 2.0}, {"branch": 1, "at": "q = (1/11, 0, 1/3)", "equivalent_wavevectors": 6, "frequency_cm-1": 52, "speed_km_per_s": 5.3, "lifetime_ps": 9.3, "percent_of_heat": 1.6}], "heat_capacity_weighted_anharmonic_linewidth_percent_of_frequency": 2.2, "cubic_forces_at_classical_thermal_displacements_percent_of_harmonic": 16, "four_phonon_percent_of_heat_carrying_phonons_scattering": 10, "tunnelling_percent_of_conductivity": 9}, "structure": {"cell": {"a": 4.546, "c": 14.534}, "sites": [["Mn", "3a", 0, 0, 0], ["Si", "3b", 0, 0, 0.5], ["B", "6c", 0, 0, 0.2357], ["O", "18f", 0.0106, 0.3901, 0.9053]], "relaxed_in": "r²SCAN+U (U = 1.7 eV on Mn)", "starting_structure": "a calculated one from the Open Quantum Materials Database"}, "ground_state": {"method": "r²SCAN+U", "program": "dft", "energy_above_hull_meV_per_atom": 59, "magnetic_order": "antiferromagnetic"}, "notes_on_the_results": {"notes": ["The forces are those of the antiferromagnetic state that was calculated, at 0 K. Its spins then have less symmetry than the crystal, so the fit averages the force constants over their domains, and misses the harmonic forces by 0.7%. Heat that the spins carry is left out, and so is their scattering of phonons. That scattering would lower the lattice's part, above all where the spins are disordered. In our test at 300 K, MnF₂, MnO and MnTe, and NiO and Fe₂O₃ with a U, came out at 0.7 to 1.4 times their measured conductivities, but Cr₂O₃ at 3.4 times.", "The conductivity would be 11% higher without four-phonon scattering, and 1% lower in the relaxation-time approximation.", "Our own correction for the longest sound waves, which phono3py's mesh samples poorly, gives 11% of the conductivity.", "The grains' walls are taken to scatter every phonon. The conductivity in grains includes 0.64 W/(m K) of tunnelling, which was calculated again with the walls' scattering added to the modes' widths. The values by axis within one grain include tunnelling.", "Tunnelling isn't calculated again for the mean values without four-phonon scattering and with one isotope of each element, but is held at 0.64 W/(m K).", "By the fitted force constants, the lowest optical mode at Γ is 188 cm⁻¹, moving the atoms mostly perpendicular to c, with 71% of its kinetic energy on Mn and 21% on O; and the lowest mode of the waves that double the cell, at q = (0, 0, 3/2), is 106 cm⁻¹, moving the atoms mostly perpendicular to c, with 66% of its kinetic energy on O, 20% on Si and 14% on B. A mode can be low because its atoms are heavy, so these shares needn't show which atom is held most loosely.", "A separate calculation of its harmonic spectrum, by frozen waves, found no imaginary mode at its own wavevectors."]}, "run_times": {"this_property": ["Drawing of randomly displaced supercells: 3 s on 4 vCPUs (AMD EPYC).", "r²SCAN+U single point, 74 runs (spin-polarised): from 7 s (60 atoms, 9 k-points) to 28 s (100 atoms, 2×2×2 k-mesh) on 16 vCPUs (AMD EPYC), summing to 19 min.", "PBEsol+U single point (20 atoms, 60 k-points, spin-polarised): 15 s on 4 vCPUs (AMD EPYC).", "PBEsol+U single point (20 atoms, 224 k-points, spin-polarised): 12 s on 16 vCPUs (AMD EPYC).", "PBEsol+U relaxation (20 atoms, 60 k-points, spin-polarised, 6 steps): 10 s on 16 vCPUs (AMD EPYC).", "PBEsol+U single point with band energies, 2 runs (20 atoms, 224 k-points, spin-polarised): 15 s (bands at 59 k-points) and 24 s (bands at 218 k-points) on 16 vCPUs (AMD EPYC).", "PBEsol+U DFPT permittivity and Born charges with their ground state (20 atoms, 60 k-points, further k-points of its own for the field's response, spin-polarised): 24 s on 16 vCPUs (AMD EPYC).", "phono3py and FourPhonon, phonon Boltzmann transport with three-phonon scattering and randomly sampled four-phonon processes, after a fit of force constants to given forces (10 atoms, 1,089 three-phonon q-points): 3.9 min on 16 vCPUs (AMD EPYC).", "Together these used 6.5 vCPU-hours."]}}